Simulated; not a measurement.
{"material": "amorphous In₇₇Ga₁₇Sn₆ oxide", "nominal_atomic_percent": {"Ga": 6.72, "In": 30.43, "O": 60.47, "Sn": 2.37}, "how_its_cells_were_made": "The learned potential PET-MAD-S 1.6 cooled 6 melts of about 101 atoms (starting temperature 2900 to 3700 K) at 64 to 250 K/ps, with its pressure corrected to DFT's, to 45% of their starting temperature, and then to 300 K in a few ps. VASP, in r²SCAN+rVV10 without spin, then relaxed each glass's atoms and volume at 0 K. Springs kept the hot anions from pairing. So fast a quench leaves more disorder than a real glass has, and the composition may really crystallise or unmix.", "cell": "Number 5 of 6. One cell's values scatter about the glass's.", "atoms_in_the_cell": {"Ga": 7, "In": 31, "O": 63, "Sn": 3}, "structure": {"method": "A learned potential's quench, last relaxed in r²SCAN+rVV10 by our DFT code.", "cubic_cell_side_angstrom": 10.997, "positions_angstrom": {"Ga": [[9.63, 10.9, 3.13], [2.53, 8.63, 3.53], [6.57, 9.67, 2.14], [2.83, 8.75, 7.05], [1.26, 8.59, 9.84], [3.52, 3.98, 3.22], [8.6, 4.89, 2.57]], "In": [[8.0, 6.59, 5.38], [2.78, 5.95, 5.57], [4.48, 1.19, 0.4], [10.36, 6.26, 10.54], [9.41, 3.16, 5.55], [7.41, 0.52, 5.5], [3.86, 0.85, 3.56], [7.82, 4.15, 8.53], [2.36, 6.55, 1.0], [5.34, 6.72, 2.91], [9.98, 1.1, 8.2], [9.29, 9.97, 10.88], [7.01, 1.87, 2.37], [10.08, 7.91, 2.21], [10.48, 5.69, 7.41], [5.69, 4.44, 0.09], [1.19, 0.28, 1.46], [7.15, 7.44, 10.97], [7.07, 1.05, 9.4], [9.65, 2.42, 0.44], [1.99, 0.63, 9.37], [4.42, 3.35, 8.46], [5.55, 8.86, 5.48], [1.71, 2.8, 6.49], [5.52, 6.37, 8.12], [6.04, 4.01, 5.08], [4.44, 9.21, 10.04], [1.89, 3.39, 0.4], [2.42, 5.93, 8.88], [8.04, 8.74, 8.03], [0.97, 0.1, 5.41]], "O": [[3.4, 8.15, 5.1], [1.4, 5.22, 10.53], [0.09, 3.86, 1.4], [3.47, 7.03, 7.43], [0.37, 2.06, 4.91], [10.9, 3.66, 7.03], [2.25, 10.45, 3.28], [2.96, 7.66, 10.32], [6.27, 1.31, 7.25], [6.17, 8.48, 3.54], [9.1, 1.3, 6.37], [7.41, 9.56, 6.23], [0.58, 1.68, 10.75], [0.79, 6.43, 5.93], [3.29, 4.71, 1.55], [3.27, 2.47, 10.22], [2.26, 2.13, 2.33], [5.8, 4.33, 7.14], [9.41, 7.55, 6.8], [5.65, 8.81, 0.71], [9.64, 5.0, 9.17], [7.82, 0.03, 3.3], [8.92, 8.01, 9.91], [0.85, 7.9, 3.53], [0.55, 7.66, 0.6], [9.2, 6.18, 1.37], [8.13, 3.46, 1.5], [6.22, 3.0, 9.58], [5.26, 0.14, 9.79], [5.42, 0.26, 2.14], [8.17, 8.88, 1.42], [8.47, 4.83, 6.55], [2.56, 9.6, 8.77], [2.86, 1.06, 5.46], [7.19, 5.38, 3.79], [1.96, 4.21, 4.24], [5.32, 0.03, 4.93], [0.24, 10.12, 10.02], [6.93, 5.68, 9.64], [10.3, 10.11, 4.66], [10.44, 1.46, 2.45], [4.3, 5.18, 9.54], [3.47, 7.58, 2.37], [8.58, 10.62, 8.88], [0.88, 0.95, 7.54], [4.44, 9.68, 7.1], [5.4, 2.8, 1.34], [6.2, 7.0, 6.24], [8.16, 0.8, 0.45], [9.87, 4.24, 3.82], [3.34, 1.71, 7.85], [1.18, 9.23, 6.33], [4.41, 5.38, 4.29], [6.14, 8.21, 9.02], [10.51, 9.98, 1.76], [8.85, 2.4, 9.32], [0.63, 7.13, 8.78], [9.32, 7.46, 4.1], [4.64, 2.76, 4.02], [6.22, 6.02, 1.24], [2.78, 4.44, 7.21], [2.84, 10.83, 0.24], [7.43, 2.51, 4.49]], "Sn": [[0.5, 3.13, 3.22], [4.49, 0.6, 6.7], [10.81, 8.11, 5.3]]}}, "density": {"method": "The volume that VASP's r²SCAN+rVV10 gave after the learned potential's quench.", "known_error": "It was 4% from the measured density (root mean square) in 45 oxide glasses and dense films.", "g_per_cm3": 6.76}, "thermal_conductivity": {"method": "Calculated by the harmonic theory of Allen and Feldman, in r²SCAN+rVV10 without spin, by our plane-wave PAW DFT code. That relaxed the cell's atoms again at its volume, to 0.003 eV/Å, and found its force constants by perturbation theory, at 500 eV and Γ. They were interpolated to 4×4×4 wavevectors, with the long-ranged forces of the Born charges. A mode's diffusivity sums its couplings to the others by the heat flux, and we gave that sum's delta function a Gaussian's standard deviation of 0.98 meV, which is four spacings of the lower half of the modes. The modes have Bose–Einstein statistics, and the structure is frozen at every temperature. Anharmonicity, the long free paths of sound waves, any electrons' heat and a film's interfaces are left out.", "known_error": "It usually reads low, and it failed its check on films. For about 55 bulk oxide glasses at room temperature, it gave a median 0.8 of the measured value, and 0.65 to 1.1 for eight in ten. About a quarter of those were measured as diffusivities, which we multiplied by our own heat capacities. For 19 oxide and nitride films the median was 0.8 too, but that range was 0.5 to 1.6, and it predicted the changes between one laboratory's films no better than assuming none. In–Zn and In–Ga–Zn oxides read 0.45 to 0.75, and no oxide of Hf or Zr could be checked. Other temperatures are nearly unchecked, and the cold values can be much lower still, as Si₃N₄'s was at 100 K.", "at_300_k_w_per_m_k": 0.821, "along_x_y_and_z_at_300_k_w_per_m_k": [0.818, 0.836, 0.81], "by_temperature_w_per_m_k": {"100 K": 0.456, "150 K": 0.602, "200 K": 0.703, "250 K": 0.773, "300 K": 0.821, "400 K": 0.879, "500 K": 0.91, "600 K": 0.928}}, "dielectric_response": {"method": "Perturbation theory in r²SCAN+rVV10 by our DFT code, on a shifted 2×2×2 mesh, with the ions' part from the harmonic modes at Γ. One soft mode can dominate that part in a cell.", "known_error": "These weren't themselves checked against measurements. In 356 oxide cells both constants were a median 2% above those of a method in VASP, whose static constant erred by about 25% against measured oxides. That one was 1.6 to 1.8 times too high for five of nine films with much La or Zr, and only 0.4 to 0.6 of the four highest measured constants, those of Nb₂O₅, SrTa₂O₆, LaLuO₃ and a bismuth borate.", "electronic_dielectric_constant": 4.39, "static_dielectric_constant": 21.3, "mean_born_charges_e": {"Ga": 3.02, "In": 3.29, "O": -2.14, "Sn": 3.9}}, "notes_on_the_results": {"remarks": ["2 of the 6 melts showed Bragg peaks at first, and ended amorphous only when cooled again, faster."]}, "run_times": ["r²SCAN+rVV10 relaxation, perturbation theory with a field and Allen–Feldman sums in our DFT code (104 atoms): 759 s on 16 vCPUs (AMD EPYC)."]}